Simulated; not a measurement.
{"formula": "MnNi3", "space_group": "Pm-3m", "property": "lattice thermal conductivity", "of": {"temperature_K": 600}, "method": {"name": "the phonons' Boltzmann equation with three-phonon, four-phonon and isotope scattering but none by electrons or spins, and wave-like tunnelling between branches, on forces from r²SCAN", "program": "The DFT code, phono3py 4.13 and FourPhonon 1.3, with our own scripts for the force constants", "known_error": "In our test on six metals, against the lattice's part in published calculations that have the electrons' scattering, three came within 15% and three were about 2 to 4 times too high, and four carbides and nitrides that we checked for their high values were 4 to 9 times too high."}, "notes": ["The conductivity is a mean over directions, for the perfect lattice as it is at 0 K, whether or not that survives to this temperature.", "The force constants were fitted to the forces in 72 randomly displaced supercells, without the long-range forces of Born charges, which need a gap.", "The forces are those of its ferromagnetic order at 0 K. Heat that the spins carry is left out, and so is their scattering of phonons.", "In r²SCAN the crystal has no gap, or one of under 0.1 eV. Heat that electrons carry, which is most of a good metal's, is left out, and so is their scattering of phonons. In our test, InAs, InSb and black phosphorus, whose calculated gaps are under 0.1 eV, came within 13% of their measured conductivities. Cu, TiC and θ-TaN came within 15% of the lattice's part in published calculations that have that scattering, but W was 4 times as high. Al was about 2 to 3.5 times as high as published even without it.", "The strongest bonds set the cubic forces' share, which says little of a loosely held atom.", "The carriers' medians are weighted by the heat that each mode carries, and that of the free path needn't be the product of the other two. These medians follow whichever modes still carry the heat, so more scattering can raise them.", "Branches are counted from the lowest at each wavevector.", "The phonons' mesh has 3,375 wavevectors, and a listed mode's share of the heat is that of all its equivalent wavevectors together. The modes nearest Γ also stand for the longer waves that the mesh misses, so their shares, and those of the lowest frequencies, depend on the mesh. The four-phonon rates are sampled at random, so the lifetime and share of a mode that is scattered mostly that way can be far off.", "Tunnelling between branches is in the conductivity, and is left out of the shares of the heat and of the medians. Tunnelling isn't calculated again for any figure in grains, with one isotope or without four-phonon scattering.", "The grains' walls are taken to scatter every phonon.", "The heat capacity and the diffusivity too are the vibrations' alone.", "The supercells' electrons are smeared by 0.2 eV, which weakens any anomaly that comes from the Fermi surface.", "Wavevectors q are in the reciprocal axes of the conventional cell.", "The remaining notes are on the crystal's structure and ground state.", "r²SCAN can give a metal moments that are too large, or that the real one lacks, and can choose the wrong order."], "values": {"conductivity_W_per_m_K": 15, "isotopically_pure_conductivity_W_per_m_K": 16, "conductivity_in_100_nm_grains_W_per_m_K": 13, "lattice_thermal_diffusivity_mm2_per_s": 4.2, "isochoric_heat_capacity_MJ_per_m3_K": 3.62, "heat_carriers": {"median_free_path_nm": 9.3, "median_speed_km_per_s": 2.7, "median_lifetime_ps": 3.3, "percent_of_heat_capacity_that_carries_half_the_heat": 12}, "frequency_below_which_heat_is_carried_cm-1": {"50%": 162, "90%": 221}, "percent_of_heat_by_frequency_cm-1": {"0 to 50": 8, "50 to 75": 6, "75 to 100": 5, "100 to 125": 10, "125 to 150": 12, "150 to 175": 18, "175 to 200": 19, "200 to 225": 12, "225 to 250": 6, "over 250": 3}, "percent_of_heat_by_branch": {"1": 18, "2": 17, "3": 26, "4": 8, "5": 8, "6": 6, "7 to 12": 17}, "modes_that_carry_the_most_heat": [{"branch": 3, "at": "q = (1/15, 0, 0)", "equivalent_wavevectors": 6, "frequency_cm-1": 35, "speed_km_per_s": 5.5, "lifetime_ps": 54, "percent_of_heat": 3.4}, {"branch": 3, "at": "q = (1/15, 1/15, 0)", "equivalent_wavevectors": 12, "frequency_cm-1": 56, "speed_km_per_s": 6.2, "lifetime_ps": 12, "percent_of_heat": 1.6}, {"branch": 3, "at": "q = (1/5, 2/15, 1/15)", "equivalent_wavevectors": 48, "frequency_cm-1": 142, "speed_km_per_s": 5.3, "lifetime_ps": 3.6, "percent_of_heat": 1.0}, {"branch": 1, "at": "q = (2/15, 1/15, 0)", "equivalent_wavevectors": 24, "frequency_cm-1": 43, "speed_km_per_s": 4.0, "lifetime_ps": 11, "percent_of_heat": 1.0}, {"branch": 3, "at": "q = (4/15, 2/15, 1/15)", "equivalent_wavevectors": 48, "frequency_cm-1": 164, "speed_km_per_s": 4.7, "lifetime_ps": 3.7, "percent_of_heat": 0.8}, {"branch": 3, "at": "q = (2/15, 1/15, 0)", "equivalent_wavevectors": 24, "frequency_cm-1": 85, "speed_km_per_s": 5.9, "lifetime_ps": 4.3, "percent_of_heat": 0.8}, {"branch": 3, "at": "q = (2/15, 1/15, 1/15)", "equivalent_wavevectors": 24, "frequency_cm-1": 97, "speed_km_per_s": 6.1, "lifetime_ps": 4.0, "percent_of_heat": 0.8}, {"branch": 3, "at": "q = (1/5, 1/15, 0)", "equivalent_wavevectors": 24, "frequency_cm-1": 114, "speed_km_per_s": 5.4, "lifetime_ps": 4.6, "percent_of_heat": 0.7}], "heat_capacity_weighted_anharmonic_linewidth_percent_of_frequency": 1.2, "cubic_forces_at_classical_thermal_displacements_percent_of_harmonic": 20, "four_phonon_percent_of_heat_carrying_phonons_scattering": 22, "tunnelling_percent_of_conductivity": 2}, "structure": {"cell": {"a": 3.549}, "sites": [["Mn", "1a", 0, 0, 0], ["Ni", "3c", 0, 0.5, 0.5]], "relaxed_in": "r²SCAN", "starting_structure": "a measured one from the Crystallography Open Database"}, "ground_state": {"method": "r²SCAN", "program": "dft", "energy_above_hull_meV_per_atom": 0, "magnetic_order": "ferromagnetic"}, "notes_on_the_results": {"notes": ["The conductivity would be 42% higher without four-phonon scattering, and 8% lower in the relaxation-time approximation.", "Our own correction for the longest sound waves, which phono3py's mesh samples poorly, gives 3% of the conductivity.", "A separate calculation of its harmonic spectrum, by frozen waves, found no imaginary mode at its own wavevectors."]}, "run_times": {"this_property": ["Drawing of randomly displaced supercells: 1 s on 4 vCPUs (AMD EPYC).", "r²SCAN single point, 76 runs (spin-polarised): from 44 s (16 atoms, 84 k-points) to 19 min (32 atoms, 150 k-points) on 16 vCPUs, summing to 4.1 h.", "phono3py and FourPhonon, phonon Boltzmann transport with three-phonon scattering and randomly sampled four-phonon processes, after a fit of force constants to given forces (4 atoms, 3,375 three-phonon q-points): 78 s on 16 vCPUs (Intel Xeon).", "Together these used 66 vCPU-hours."]}}